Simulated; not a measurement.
{"formula": "Nd3NbO7", "space_group": "Cmcm", "property": "effective masses", "method": {"name": "r²SCAN without spin–orbit coupling or phonons, as the bare bands' conductivity masses, averaged over each edge's carriers at 300 K", "program": "Our DFT code and BoltzTraP2 26.3.1", "known_error": "We have no test with 4f electrons in the core, and in our tests against HSE06 with spin–orbit coupling, r²SCAN's mean masses were 8% off for the electrons of 12 semiconductors and 13% off for the holes of nine, which were mostly too light."}, "notes": ["A carrier's mass is the harmonic mean over directions.", "The distance to the next band is the least at one k-point, among the states within 0.1 eV of the edge.", "Real 4f levels, which are left out, can lie within the gap, and then take the place of a band edge.", "Values are capped at 50 mₑ. A heavier mass is only rough, and the interpolation's noise can make it far too light.", "Coordinates of k are in the reciprocal axes of the conventional cell.", "The remaining notes are on the crystal's structure and ground state.", "A real form can lie above another if it is made at high pressure or temperature. DFT can also misrank two forms, as r²SCAN puts rutile above anatase, and hcp Co above bcc.", "Nd is calculated as trivalent, with its 4f electrons held in the core, so their moment and levels are left out. Its PAW file is pslibrary's, regenerated with an added f projector that was set by agreement with VASP.", "The gap in r²SCAN is usually too narrow, but the 4f levels that are left out, above all Pr's and Tb's, can really lie inside a wide gap, and make the real one narrower still."], "caution": "The crystal's structure or ground state is in some doubt; see the notes after the results.", "values": {"electron_mass_mₑ": 2.7, "electron_masses_by_direction_mₑ": {"along c": 0.95, "along a": 27, "along b": "over 50"}, "electron_density_of_states_mass_mₑ": 7.3, "effective_density_of_conduction_states_at_300_K_per_cm3": 5e+20, "conduction_bottom_at": "zone-boundary point k = (0.5, 0.5, 0)", "distance_to_the_next_conduction_band_eV": 0.18, "hole_mass_mₑ": 1.9, "hole_masses_by_direction_mₑ": {"along b": 1.1, "along a": 2.4, "along c": 4.9}, "hole_density_of_states_mass_mₑ": 2.4, "effective_density_of_valence_states_at_300_K_per_cm3": 9.2e+19, "valence_top_at": "zone-boundary point k = (1, 0, 0)", "distance_to_the_next_valence_band_eV": 0.07}, "structure": {"cell": {"a": 10.975, "b": 7.483, "c": 7.674}, "sites": [["Nd", "4a", 0, 0, 0], ["Nd", "8g", 0.2251, 0.2988, 0.25], ["Nb", "4b", 0, 0.5, 0], ["O", "4c", 0, 0.4283, 0.25], ["O", "8g", 0.1309, 0.0242, 0.25], ["O", "16h", 0.1261, 0.3132, 0.536]], "relaxed_in": "r²SCAN", "starting_structure": "a calculated one from the Materials Project"}, "ground_state": {"method": "r²SCAN", "program": "our DFT code", "energy_above_hull_meV_per_atom": 10, "magnetic_order_without_4f_moments": "none"}, "notes_on_the_results": {"notes": ["Electrons, whose edge lies at the zone-boundary point k = (0.5, 0.5, 0): 0.95 mₑ along c, 26.9 along a and 58 along b, with a harmonic mean of 2.71. Their density-of-states mass, with all bands and valleys, is 7.31 mₑ. At the edge's own wavevector, the next band lies 0.35 eV higher. Among the states within 0.1 eV of the edge, that vertical distance falls to about 0.18 eV.", "The remaining notes are on the crystal's structure and ground state.", "The crystal lies 10 meV per atom above another structure of this formula, one from the Materials Project in space group Pnma."]}, "run_times": {"this_property": ["Our DFT code, r²SCAN single point with band energies, 5 runs (22 atoms, 36 k-points): from 15 s (bands at 40 k-points) to 25 s (bands at 320 k-points) on 16 vCPUs (AMD EPYC), summing to 1.7 min.", "BoltzTraP2, band interpolation and Boltzmann transport (22 atoms, 7 bands, 491 irreducible k-points): 5 s on 4 vCPUs (Intel Xeon).", "Together these used 28 vCPU-minutes."]}}